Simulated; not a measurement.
{"formula": "Li4Ca3Cr2N6", "space_group": "C2/m", "property": "electric field gradients and quadrupole couplings", "method": {"name": "r²SCAN", "program": "dft", "known_error": "In our tests on 74 crystals, none a known magnet or with a U, 83 quadrupole couplings lay typically 10% from the measured ones, but small ones can be far off, and in four salts with nearly degenerate d orbitals Fe's Mössbauer splittings were mostly 1.6 to 3 times too large."}, "notes": ["The gradients are for atoms at rest. Vzz is the tensor's principal value of largest size. A coupling is the size of eQVzz/h, for the isotope's tabulated quadrupole moment Q (Stone, IAEA, INDC(NDS)-0833, 2021). A site's number counts its element's sites in the structure's order.", "The gradients are those of the magnetic state, whose order, uneven filling of the orbitals or slight distortion can give a site a gradient or an asymmetry that the structure's symmetry forbids. Where it makes a site's atoms differ, the largest is given. An NQR line leaves out the hyperfine field of that order, which would split it.", "The remaining notes are on the crystal's structure and ground state.", "r²SCAN can give a metal moments that are too large, or that the real one lacks, and can choose the wrong order.", "r²SCAN puts the magnetic metals Cr, Fe and Co too low in energy beside many of their compounds, so this crystal's energy above the hull may be too high."], "caution": "Some of these results are doubtful; see the notes after them.", "structure": {"cell": {"a": 5.851, "b": 9.787, "c": 6.029, "beta": 90.48}, "sites": [["Li", "8j", 0.1388, 0.3282, 0.8724], ["Ca", "2a", 0, 0, 0], ["Ca", "4h", 0, 0.1768, 0.5], ["Cr", "4i", 0.3878, 0, 0.6631], ["N", "4i", 0.2857, 0, 0.355], ["N", "8j", 0.217, 0.3488, 0.2069]], "relaxed_in": "r²SCAN", "starting_structure": "a calculated one from the Open Quantum Materials Database"}, "values": {"sites": {"Li": {"Vzz_1e21_V_per_m2": 0.19, "asymmetry": 0.67, "isotope": "7Li", "quadrupole_coupling_size_MHz": 0.179, "highest_NQR_line_MHz": 0.096}, "Ca1": {"Vzz_1e21_V_per_m2": -4.15, "asymmetry": 0.5, "isotope": "43Ca", "quadrupole_coupling_size_MHz": 4.09, "highest_NQR_line_MHz": 0.855}, "Ca2": {"Vzz_1e21_V_per_m2": -4.63, "asymmetry": 0.25, "isotope": "43Ca", "quadrupole_coupling_size_MHz": 4.57, "highest_NQR_line_MHz": 0.973}, "Cr": {"Vzz_1e21_V_per_m2": -2.78, "asymmetry": 0.51, "isotope": "53Cr", "quadrupole_coupling_size_MHz": 10.1, "highest_NQR_line_MHz": 5.27}, "N1": {"Vzz_1e21_V_per_m2": -0.33, "asymmetry": 0.97, "isotope": "14N", "quadrupole_coupling_size_MHz": 0.164, "highest_NQR_line_MHz": 0.163}, "N2": {"Vzz_1e21_V_per_m2": 1.66, "asymmetry": 0.22, "Vzz_axis": "at 85° to its shortest bond (to Cr)", "isotope": "14N", "quadrupole_coupling_size_MHz": 0.82, "highest_NQR_line_MHz": 0.66}}}, "ground_state": {"method": "r²SCAN", "program": "dft", "energy_above_hull_meV_per_atom": 3, "magnetic_order": "antiferromagnetic"}, "notes_on_the_results": {"notes": ["By Löwdin's projections, N1's p orbital along the axis of Vzz holds 1.42 electrons, and the two across it 1.45 each on average; N2's p orbital along the axis of Vzz holds 1.45 electrons, and the two across it 1.48 each on average. These counts move charge from anions to cations, so they compare only between sites with like neighbours, and to about 0.03 electron. In our tests an imbalance of under 0.2 electron followed the gradient poorly.", "At Li, Ca1, Ca2 and Cr, a coarser mesh of k-points may change the gradient by up to a quarter, or by 0.04 × 10²¹ V/m² where it is small.", "Where the asymmetry is near 1, Vzz's sign and axis say little.", "The remaining notes are on the crystal's structure and ground state.", "The ground state's bands, in r²SCAN, touch or overlap only slightly, and that functional can close a real gap."]}, "run_times": {"this_property": ["r²SCAN single point with electric field gradients, 2 runs (15 atoms, spin-polarised): 39 s (525 k-points) and 4.2 min (1,152 k-points) on 16 vCPUs.", "r²SCAN single point (15 atoms, 540 k-points, spin-polarised): 2.4 min on 16 vCPUs (Intel Xeon).", "Together these used 1.9 vCPU-hours."]}}